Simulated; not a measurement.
{"material": "amorphous Y₀.₆Mg₀.₄O₀.₇₉N₀.₃₄ on 4H-SiC", "family": "amorphous insulators on GaN and silicon carbide", "design": {"channel": "4H-SiC", "host": "Y", "guest": "Mg", "share": 0.4, "nitrogen": 0.3}, "what": "one cell of amorphous Y₀.₆Mg₀.₄O₀.₇₉N₀.₃₄", "formula": "Mg21Y32N18O42", "method": "Quenched from the melt with the learned potential PET-MAD, which also gave the vibrations, and relaxed with its cell in r²SCAN (our DFT code). The gap with vibrations is from one snapshot, so its difference from the gap at rest is noisy. A gap is at Γ. It passes over one filled level for every 20 anions, and up to as many empty ones that are spread over fewer than ten atoms. The optical permittivity is from r²SCAN in VASP.", "check_against_measurements": {"summary": "Barriers for holes were compared with 18 photoemission values from three groups, mostly of simple oxides on GaN. A change of insulator within one group's values was 0.63 eV off, against 1.03 eV for predicting no change, but among the metal oxides alone it was hardly better than predicting no change. Barriers for electrons failed the same check (1.6 eV off, no better than no change), and oxynitrides, the interface's own dipole and the other properties are unchecked.", "properties": {"barrier for holes": {"bar": "missed, with an error in a change of 0.63 eV, where 0.5 was allowed and predicting no change gives 1.03", "least_change_taken_as_resolved": "0.65 eV"}}, "failed": {"barrier for electrons": "an error in a change of 1.63 eV, against a bar of 0.50 and 1.60 for predicting no change"}}, "known_limit": "Against 12 measured cases on GaN and SiC, ten of this method's conduction edges were within about 0.8 eV, as often high as low. MgO's was about 3 eV too low, and that of an oxide of Al and Ti 1.5 eV too high. So a change in the barrier for electrons between insulators was no better than predicting none.", "caveats": ["By our own rule, a cell is partly crystallised if its cations' strongest Bragg peak is over half a perfect crystal's. Glassy ones have 0.15 to 0.4 of it, and some lie between.", "The hybrid's gaps of these glasses can miss those of real films by about 2 eV either way. Silica's is 9.9 eV against a measured 8.9 (Afanas'ev and Stesmans, 2000), and MgO's barriers on GaN are 2.3 eV for holes and 0.1 for electrons, against a measured 1.2 and 2.8 (Supardan and colleagues, 2019)."], "quench_ps": 13.8, "partly_crystallised": false, "density_g_cm3": 4.25, "optical_permittivity_zz": 4.302, "gap_ev": {"r2scan": 2.366, "hse06": 3.048, "dielectric_dependent_pbe0": 3.634, "dielectric_dependent_pbe0_with_vibrations": 3.44}, "cations": {"Mg": {"anions_around": 4.19, "median_bond_angstrom": 2.053}, "Y": {"anions_around": 5.625, "median_bond_angstrom": 2.294}}, "largest_force_left_ev_angstrom": 0.023, "structure_from_learned_potential": {"lattice_angstrom": [[11.848, 0.0, 0.0], [0.0, 11.848, 0.0], [0.0, 0.0, 11.848]], "sites_fractional": [["O", 0.6043, 0.3279, 0.9415], ["O", 0.414, 0.2279, 0.1276], ["Y", 0.5031, 0.4372, 0.5694], ["Y", 0.9037, 0.1276, 0.779], ["Mg", 0.0473, 0.2588, 0.6202], ["O", 0.3465, 0.6414, 0.8987], ["N", 0.8803, 0.2689, 0.655], ["Mg", 0.0469, 0.8528, 0.4445], ["Mg", 0.5634, 0.314, 0.11], ["N", 0.9869, 0.0017, 0.4197], ["Mg", 0.467, 0.5086, 0.9046], ["O", 0.4946, 0.7665, 0.6031], ["O", 0.5316, 0.0022, 0.5355], ["Mg", 0.9441, 0.4009, 0.7826], ["Mg", 0.7812, 0.0541, 0.1018], ["Mg", 0.7388, 0.9452, 0.8523], ["Y", 0.1636, 0.0081, 0.7562], ["O", 0.951, 0.6767, 0.2576], ["Mg", 0.4962, 0.0874, 0.0937], ["O", 0.1424, 0.7732, 0.3406], ["N", 0.1558, 0.1058, 0.2362], ["O", 0.4824, 0.5355, 0.729], ["Y", 0.0177, 0.4458, 0.0365], ["Y", 0.8127, 0.398, 0.536], ["O", 0.3184, 0.417, 0.5616], ["N", 0.8095, 0.5114, 0.7839], ["Y", 0.2942, 0.3677, 0.0886], ["Mg", 0.6144, 0.4582, 0.3442], ["O", 0.899, 0.266, 0.4042], ["O", 0.2975, 0.7163, 0.1782], ["O", 0.9158, 0.5264, 0.4395], ["N", 0.0008, 0.7399, 0.5573], ["Y", 0.4141, 0.86, 0.1785], ["Y", 0.8648, 0.1043, 0.5124], ["O", 0.5037, 0.2687, 0.6548], ["Y", 0.2033, 0.0842, 0.0525], ["Y", 0.6525, 0.9493, 0.3318], ["N", 0.684, 0.4118, 0.188], ["O", 0.0295, 0.5495, 0.8767], ["Y", 0.5853, 0.5906, 0.1334], ["N", 0.668, 0.5517, 0.5479], ["O", 0.9658, 0.3943, 0.2037], ["Mg", 0.0459, 0.6344, 0.3999], ["Y", 0.0712, 0.2761, 0.2997], ["O", 0.7167, 0.1064, 0.3939], ["O", 0.795, 0.8112, 0.9475], ["N", 0.3122, 0.1253, 0.7812], ["Y", 0.4267, 0.9793, 0.8647], ["Y", 0.1579, 0.4829, 0.5743], ["Y", 0.3792, 0.695, 0.7273], ["Y", 0.2062, 0.5128, 0.8462], ["O", 0.6536, 0.1604, 0.1241], ["Y", 0.56, 0.6856, 0.4378], ["O", 0.2455, 0.3369, 0.2676], ["Y", 0.8416, 0.7765, 0.1285], ["N", 0.6197, 0.5956, 0.9428], ["O", 0.1408, 0.2607, 0.4832], ["Mg", 0.979, 0.9264, 0.941], ["Mg", 0.323, 0.617, 0.0569], ["O", 0.5701, 0.7807, 0.1167], ["Mg", 0.9099, 0.8596, 0.6659], ["N", 0.8149, 0.074, 0.9378], ["O", 0.5826, 0.8689, 0.8258], ["Y", 0.8966, 0.6692, 0.8516], ["N", 0.6972, 0.8183, 0.4568], ["O", 0.2832, 0.0601, 0.4824], ["N", 0.3327, 0.3771, 0.8961], ["O", 0.196, 0.5527, 0.403], ["O", 0.1346, 0.2776, 0.0237], ["Y", 0.3781, 0.9084, 0.5207], ["O", 0.4834, 0.0161, 0.2574], ["Mg", 0.1216, 0.7533, 0.6803], ["Y", 0.3122, 0.2274, 0.5815], ["Mg", 0.3265, 0.4202, 0.3857], ["Y", 0.6494, 0.8871, 0.626], ["N", 0.4243, 0.26, 0.4297], ["O", 0.538, 0.1049, 0.9199], ["Mg", 0.2854, 0.6841, 0.3453], ["Y", 0.7693, 0.2482, 0.271], ["O", 0.7831, 0.7466, 0.6936], ["Mg", 0.1239, 0.0867, 0.4676], ["O", 0.1796, 0.5366, 0.0606], ["Mg", 0.965, 0.1889, 0.011], ["O", 0.4094, 0.794, 0.3755], ["O", 0.6827, 0.6186, 0.2976], ["O", 0.7888, 0.9323, 0.2087], ["Mg", 0.6229, 0.7668, 0.9547], ["Y", 0.9934, 0.0028, 0.2358], ["O", 0.9051, 0.3283, 0.9367], ["Mg", 0.1957, 0.2605, 0.8508], ["O", 0.4646, 0.522, 0.3917], ["N", 0.3611, 0.9753, 0.0371], ["Y", 0.1086, 0.7215, 0.1647], ["O", 0.6678, 0.3343, 0.4397], ["O", 0.216, 0.6175, 0.6883], ["Y", 0.8462, 0.5231, 0.2505], ["O", 0.0578, 0.0926, 0.6371], ["Y", 0.6609, 0.605, 0.7319], ["O", 0.2707, 0.8564, 0.6867], ["Y", 0.7464, 0.4508, 0.9541], ["O", 0.8661, 0.5789, 0.0565], ["Y", 0.4587, 0.2551, 0.8328], ["Y", 0.8186, 0.6803, 0.5104], ["Mg", 0.6806, 0.1794, 0.9528], ["N", 0.8036, 0.9972, 0.6811], ["N", 0.0082, 0.8592, 0.0962], ["O", 0.4337, 0.4988, 0.0919], ["Y", 0.3423, 0.1589, 0.299], ["O", 0.9032, 0.1525, 0.1679], ["N", 0.0694, 0.075, 0.9071], ["N", 0.1184, 0.3702, 0.7299], ["O", 0.0183, 0.8333, 0.795], ["Y", 0.5731, 0.1826, 0.5003]]}, "structure_after_r2scan": {"lattice_angstrom": [[11.879, 0.287, 0.075], [0.287, 11.972, 0.058], [0.075, 0.058, 11.764]], "sites_fractional": [["O", 0.6094, 0.3243, 0.9417], ["O", 0.4179, 0.2292, 0.1243], ["Y", 0.5033, 0.4397, 0.5681], ["Y", 0.9047, 0.1169, 0.7722], ["Mg", 0.049, 0.261, 0.6238], ["O", 0.3393, 0.6443, 0.897], ["N", 0.882, 0.267, 0.6598], ["Mg", 0.0399, 0.8589, 0.4475], ["Mg", 0.5667, 0.3102, 0.1111], ["N", 0.9977, 0.0143, 0.4155], ["Mg", 0.4649, 0.5117, 0.9021], ["O", 0.4943, 0.7719, 0.6083], ["O", 0.5358, 0.0036, 0.5286], ["Mg", 0.9453, 0.3978, 0.785], ["Mg", 0.787, 0.0425, 0.1058], ["Mg", 0.7399, 0.9408, 0.8573], ["Y", 0.1751, 0.0146, 0.7622], ["O", 0.9506, 0.6639, 0.2548], ["Mg", 0.5039, 0.086, 0.0947], ["O", 0.1277, 0.7838, 0.3313], ["N", 0.1677, 0.1092, 0.2254], ["O", 0.481, 0.5391, 0.7266], ["Y", 0.0181, 0.437, 0.0368], ["Y", 0.8117, 0.3987, 0.5408], ["O", 0.3157, 0.4221, 0.5561], ["N", 0.8084, 0.5101, 0.783], ["Y", 0.2972, 0.3738, 0.0896], ["Mg", 0.6142, 0.4544, 0.3449], ["O", 0.8936, 0.2699, 0.4051], ["O", 0.2926, 0.7228, 0.1758], ["O", 0.9217, 0.5235, 0.4456], ["N", 0.9982, 0.742, 0.5553], ["Y", 0.408, 0.8634, 0.1779], ["Y", 0.8656, 0.1098, 0.508], ["O", 0.4986, 0.2702, 0.6548], ["Y", 0.217, 0.1018, 0.04], ["Y", 0.6469, 0.9555, 0.3406], ["N", 0.6836, 0.4047, 0.1895], ["O", 0.0247, 0.5418, 0.8794], ["Y", 0.5811, 0.5869, 0.1331], ["N", 0.6674, 0.5567, 0.548], ["O", 0.958, 0.3777, 0.2005], ["Mg", 0.0415, 0.6403, 0.3979], ["Y", 0.0741, 0.2716, 0.3032], ["O", 0.7194, 0.1106, 0.3913], ["O", 0.7836, 0.8025, 0.9538], ["N", 0.3149, 0.1321, 0.7908], ["Y", 0.438, 0.9861, 0.8636], ["Y", 0.1531, 0.4923, 0.5742], ["Y", 0.3725, 0.6958, 0.7245], ["Y", 0.2036, 0.5195, 0.8485], ["O", 0.6592, 0.1571, 0.1247], ["Y", 0.5624, 0.6856, 0.4366], ["O", 0.2418, 0.3416, 0.2684], ["Y", 0.8353, 0.7719, 0.1343], ["N", 0.6148, 0.5929, 0.9401], ["O", 0.1397, 0.2571, 0.4836], ["Mg", 0.9842, 0.9232, 0.9425], ["Mg", 0.3209, 0.6203, 0.0573], ["O", 0.5556, 0.7716, 0.114], ["Mg", 0.904, 0.8525, 0.6689], ["N", 0.8217, 0.0648, 0.9382], ["O", 0.5876, 0.8704, 0.8255], ["Y", 0.8884, 0.664, 0.8582], ["N", 0.696, 0.8131, 0.4577], ["O", 0.2899, 0.0668, 0.4865], ["N", 0.3375, 0.3847, 0.8928], ["O", 0.1954, 0.5643, 0.4004], ["O", 0.1488, 0.2875, 0.0119], ["Y", 0.382, 0.911, 0.5217], ["O", 0.482, 0.015, 0.256], ["Mg", 0.1168, 0.7595, 0.68], ["Y", 0.3146, 0.2366, 0.5794], ["Mg", 0.3268, 0.4274, 0.3818], ["Y", 0.6489, 0.8863, 0.6274], ["N", 0.4259, 0.2622, 0.4256], ["O", 0.5486, 0.1035, 0.9195], ["Mg", 0.2772, 0.6966, 0.3446], ["Y", 0.7794, 0.244, 0.2618], ["O", 0.7804, 0.7447, 0.6965], ["Mg", 0.1294, 0.0869, 0.4817], ["O", 0.1773, 0.5402, 0.0607], ["Mg", 0.9572, 0.175, 0.0067], ["O", 0.4017, 0.7963, 0.3781], ["O", 0.6816, 0.6128, 0.2939], ["O", 0.7669, 0.9216, 0.2073], ["Mg", 0.6188, 0.7635, 0.9556], ["Y", 0.0236, 0.9962, 0.2307], ["O", 0.9076, 0.3235, 0.9405], ["Mg", 0.2069, 0.2751, 0.8445], ["O", 0.4658, 0.5243, 0.3917], ["N", 0.3693, 0.9804, 0.0329], ["Y", 0.1039, 0.7127, 0.1603], ["O", 0.6596, 0.3405, 0.4589], ["O", 0.2114, 0.6216, 0.6882], ["Y", 0.846, 0.5171, 0.2516], ["O", 0.064, 0.0943, 0.644], ["Y", 0.6568, 0.607, 0.7323], ["O", 0.2619, 0.8579, 0.6788], ["Y", 0.7456, 0.4466, 0.9531], ["O", 0.8586, 0.5699, 0.0589], ["Y", 0.465, 0.2583, 0.8355], ["Y", 0.8188, 0.6766, 0.5156], ["Mg", 0.6867, 0.1746, 0.9546], ["N", 0.802, 0.9958, 0.6759], ["N", 0.9987, 0.8509, 0.097], ["O", 0.432, 0.4991, 0.0918], ["Y", 0.3458, 0.1603, 0.2986], ["O", 0.9082, 0.1349, 0.1663], ["N", 0.0745, 0.0666, 0.9152], ["N", 0.1202, 0.3741, 0.7247], ["O", 0.0083, 0.8252, 0.7993], ["Y", 0.5745, 0.1855, 0.5013]]}, "run_times": ["r²SCAN and HSE06 on the channel's crystal in our DFT code (8 atoms): 8 s on 16 vCPUs (Intel Xeon).", "melt, quench and vibrations of the glass with PET-MAD, 6 runs (113 atoms): 2,577 to 2,895 s each on 4 vCPUs (AMD EPYC).", "r²SCAN relaxation of the glass in our DFT code, 6 runs (113 atoms): 179 to 1,314 s each on 16 vCPUs (AMD EPYC, Intel Xeon).", "levels of the glass in our DFT code, once with HSE06 and twice with dielectric-dependent PBE0, 6 runs (113 atoms): 265 to 490 s each on 16 vCPUs (AMD EPYC).", "melt and quench of the insulator on the channel with PET-MAD, 10 runs (285 atoms): 1,412 to 2,298 s each on 16 vCPUs (AMD EPYC).", "r²SCAN relaxation of the stack in our DFT code, 10 runs (381 atoms): 290 to 778 s each on 16 vCPUs (AMD EPYC, Intel Xeon)."]}